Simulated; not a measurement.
{"material": "amorphous Hf₇₃Ti₂₇ oxide", "family": "amorphous high-κ oxides", "design": {"base": "Hf", "second": "Ti", "second_percent": 27, "third": null, "third_percent": 0, "fourth": null, "fourth_percent": 0, "nitrogen": 0}, "nominal_atomic_percent": {"Hf": 24.33, "O": 66.67, "Ti": 9.0}, "method": "One cell of this glass, which learned potentials quenched from the melt and DFT then relaxed. One cell's values scatter about the glass's. Springs kept the hot anions from pairing. So fast a quench leaves more disorder than a real glass has, and the composition may really crystallise or unmix. VASP then calculated the cells in r²SCAN+rVV10 at one k-point, without spin. A cell counts as relaxed if no force is over 0.15 eV/Å. A learned potential proposes how the ions follow a strain or a field, and directions in which it slides are pinned. That can leave one cell's modulus a fifth too high. The moduli are Voigt's averages, an upper bound. Neighbours are counted within 1.32 times the cation's usual distance to its three nearest anions, and their means are over the cations. The mean bond length averages each kind of bond's median. The formation energy is from the elements' crystals and molecules, whose runs had their own cutoff and k-meshes, with no correction. The electrons' responses are plain r²SCAN's. The spectrum is of independent electrons on a finer mesh, with the empty bands raised by HSE06's shift. Tauc's line is fitted where α is 30,000 to 200,000 per cm, and no gap is given where it ends well below the cells' lowest transitions. The index is at 633 nm, from ε∞ in a finite field, with that spectrum's dispersion.", "check_against_measurements": {"summary": "Against measurements on dense films and bulk glasses of oxides and oxynitrides, this method's mean error, and its root-mean-square error in a change, were: density 1% low and 5% (45 cases); Young's modulus 18% low and 21% (29 cases); index 1% high and 3% (34 cases); dielectric constant κ 3% low and 37% (76 cases); Tauc gap 13% low and 23% (31 cases, and 1 with no value). Over amorphous materials of all sorts, they were 1% high and 2% for 50 bond lengths, and 1% high and 13% for 53 coordination numbers. No formation energy or thermal conductivity was compared.", "properties": {"density": {"bar": "met", "least_change_taken_as_resolved": "12%"}, "Young's modulus": {"bar": "missed, with an error in a change of 21% (23% among films), against a bar of 11% and 64% for predicting no change", "least_change_taken_as_resolved": "26%"}, "refractive index": {"bar": "missed, with an error in a change of 4.1% among films, against a bar of 3.5% and 19% for predicting no change", "least_change_taken_as_resolved": "7%"}, "dielectric constant κ": {"bar": "missed, with an error in a change of 37% (45% among films), against a bar of 15% and 90% for predicting no change", "least_change_taken_as_resolved": "57%"}, "Tauc gap": {"bar": "missed, with an error in a change of 23%, against a bar of 9% and 39% for predicting no change", "least_change_taken_as_resolved": "26%"}, "mean bond length": {"bar": "missed, with an error in a change of 2.7% among films, against a bar of 2% and 22% for predicting no change", "least_change_taken_as_resolved": "4%"}, "mean coordination number": {"bar": "missed, with an error in a change of 13% (15% among films), against a bar of 10% and 69% for predicting no change", "least_change_taken_as_resolved": "17%"}}}, "atoms_in_the_cell": {"Hf": 24, "O": 66, "Ti": 9}, "density_g_per_cm3": 8.201, "youngs_modulus_gpa": 166.643, "mean_coordination": 6.303, "mean_bond_length_angstrom": 2.066, "formation_energy_ev_per_atom": -3.611, "bulk_modulus_gpa": 150.219, "shear_modulus_gpa": 63.357, "failures": [], "structure_from_the_learned_potential": {"cubic_cell_side_angstrom": 10.551, "positions_angstrom": {"Hf": [[1.657, 10.423, 0.111], [3.909, 5.833, 3.463], [1.749, 8.577, 3.658], [9.925, 7.159, 9.324], [4.37, 10.382, 8.801], [6.438, 0.739, 1.758], [1.763, 1.817, 8.013], [3.354, 7.771, 0.999], [8.602, 3.232, 2.664], [7.202, 4.474, 6.002], [7.463, 1.63, 7.775], [4.785, 2.401, 3.982], [9.626, 1.908, 10.334], [0.548, 0.85, 2.949], [10.041, 4.428, 8.026], [6.985, 6.577, 1.377], [3.498, 2.573, 1.044], [9.546, 8.872, 1.362], [1.582, 3.714, 5.331], [9.376, 1.951, 5.407], [7.198, 9.393, 9.66], [4.336, 4.37, 6.774], [0.5, 5.168, 1.251], [1.578, 6.809, 6.509]], "O": [[3.384, 6.506, 9.986], [6.618, 8.613, 6.022], [4.1, 9.22, 7.081], [6.602, 2.392, 3.099], [7.877, 2.082, 1.001], [2.345, 6.074, 1.949], [9.271, 0.581, 6.964], [5.616, 10.498, 10.492], [8.103, 3.088, 9.291], [8.432, 3.596, 4.604], [6.033, 3.16, 7.241], [7.768, 9.807, 1.081], [10.437, 9.369, 3.134], [3.6, 7.884, 3.017], [3.653, 3.683, 2.8], [3.12, 9.19, 9.937], [1.337, 0.024, 6.947], [6.564, 5.508, 10.107], [0.366, 3.019, 9.161], [7.319, 1.225, 5.673], [0.002, 9.047, 9.94], [2.489, 3.791, 7.617], [9.907, 5.178, 2.965], [2.239, 4.099, 0.194], [7.67, 4.619, 1.516], [3.499, 6.437, 7.321], [0.7, 7.014, 4.42], [8.852, 6.122, 7.779], [0.583, 2.603, 4.05], [1.909, 9.119, 1.618], [3.542, 1.039, 7.386], [5.387, 2.834, 0.273], [6.014, 5.903, 7.11], [0.054, 7.1, 0.904], [0.491, 2.531, 6.576], [1.918, 1.385, 1.537], [8.437, 7.469, 2.624], [4.474, 1.229, 2.267], [8.062, 6.131, 5.172], [9.263, 8.237, 5.42], [10.225, 3.14, 1.363], [5.386, 7.604, 0.532], [3.384, 2.834, 5.483], [2.776, 5.352, 5.171], [9.16, 1.283, 3.486], [5.48, 4.228, 4.932], [8.65, 3.29, 6.942], [10.265, 0.344, 1.075], [3.017, 1.295, 9.809], [2.409, 8.478, 5.578], [8.398, 0.514, 9.343], [5.591, 5.883, 2.529], [6.233, 0.1, 8.007], [0.488, 0.675, 9.155], [4.455, 4.635, 8.856], [0.354, 5.118, 6.228], [1.976, 0.02, 4.213], [5.771, 8.063, 8.626], [8.62, 8.707, 8.129], [1.115, 5.915, 8.501], [4.796, 6.962, 4.979], [0.464, 8.153, 7.595], [8.22, 7.684, 10.463], [6.613, 10.131, 3.432], [9.886, 5.202, 10.041], [4.634, 0.48, 5.018]], "Ti": [[10.261, 9.866, 7.969], [5.198, 6.451, 9.319], [4.987, 7.54, 6.568], [8.155, 7.613, 6.554], [6.33, 10.298, 5.141], [2.643, 4.982, 9.199], [2.961, 10.295, 5.986], [9.413, 6.729, 4.031], [6.932, 3.681, 0.049]]}}, "structure_relaxed_by_dft": {"cubic_cell_side_angstrom": 10.532, "positions_angstrom": {"Hf": [[1.665, 10.392, 0.113], [3.91, 5.792, 3.476], [1.751, 8.562, 3.659], [9.917, 7.137, 9.309], [4.358, 10.367, 8.789], [6.431, 0.746, 1.74], [1.754, 1.817, 8.0], [3.371, 7.754, 1.014], [8.585, 3.23, 2.658], [7.182, 4.475, 5.996], [7.451, 1.626, 7.761], [4.775, 2.389, 3.971], [9.62, 1.899, 10.326], [0.54, 0.849, 2.933], [10.006, 4.413, 8.017], [6.976, 6.567, 1.354], [3.488, 2.565, 1.041], [9.529, 8.852, 1.351], [1.572, 3.708, 5.317], [9.351, 1.955, 5.394], [7.178, 9.373, 9.64], [4.319, 4.348, 6.754], [0.508, 5.152, 1.254], [1.579, 6.797, 6.5]], "O": [[3.383, 6.472, 9.999], [6.612, 8.595, 6.016], [4.109, 9.222, 7.058], [6.584, 2.406, 3.072], [7.872, 2.08, 0.986], [2.334, 6.045, 1.974], [9.251, 0.584, 6.955], [5.606, 10.503, 10.473], [8.112, 3.094, 9.266], [8.383, 3.59, 4.595], [6.018, 3.147, 7.218], [7.753, 9.791, 1.073], [10.427, 9.337, 3.122], [3.59, 7.848, 3.033], [3.626, 3.668, 2.799], [3.124, 9.16, 9.914], [1.333, 0.012, 6.957], [6.535, 5.502, 10.081], [0.37, 3.014, 9.141], [7.3, 1.22, 5.664], [0.003, 9.034, 9.922], [2.473, 3.784, 7.596], [9.9, 5.159, 2.971], [2.232, 4.082, 0.199], [7.68, 4.625, 1.492], [3.498, 6.452, 7.344], [0.708, 6.991, 4.426], [8.833, 6.113, 7.769], [0.561, 2.601, 4.031], [1.923, 9.101, 1.623], [3.533, 1.048, 7.361], [5.379, 2.843, 0.267], [5.987, 5.891, 7.111], [0.079, 7.085, 0.886], [0.484, 2.518, 6.556], [1.915, 1.381, 1.529], [8.433, 7.434, 2.608], [4.464, 1.22, 2.259], [8.068, 6.127, 5.174], [9.25, 8.251, 5.395], [10.226, 3.12, 1.366], [5.394, 7.629, 0.512], [3.367, 2.823, 5.464], [2.779, 5.349, 5.203], [9.13, 1.285, 3.469], [5.455, 4.228, 4.914], [8.622, 3.281, 6.926], [10.252, 0.332, 1.071], [3.023, 1.291, 9.79], [2.409, 8.463, 5.579], [8.397, 0.513, 9.325], [5.557, 5.862, 2.473], [6.223, 0.101, 8.011], [0.494, 0.68, 9.151], [4.434, 4.622, 8.834], [0.348, 5.104, 6.227], [1.963, 0.035, 4.216], [5.765, 8.051, 8.597], [8.595, 8.699, 8.117], [1.11, 5.91, 8.488], [4.806, 6.931, 4.976], [0.438, 8.13, 7.57], [8.21, 7.667, 10.444], [6.59, 10.119, 3.421], [9.861, 5.182, 10.027], [4.619, 0.48, 5.001]], "Ti": [[10.231, 9.853, 7.968], [5.171, 6.438, 9.281], [4.97, 7.534, 6.564], [8.152, 7.619, 6.538], [6.315, 10.274, 5.131], [2.624, 4.971, 9.184], [2.952, 10.29, 5.97], [9.407, 6.715, 4.026], [6.929, 3.686, 0.034]]}}, "run_times": ["melt and quench on the learned potential PET-MAD-S 1.6 (with VASP's single points, to correct its pressure), 6 runs (99 to 102 atoms): 3,686 to 6,830 s each on 4 vCPUs (AMD EPYC, Intel Xeon).", "r²SCAN+rVV10 relaxation in VASP, 6 runs (99 to 102 atoms): 587 to 1,866 s each on 16 vCPUs (AMD EPYC, Intel Xeon).", "r²SCAN response to a field in VASP, 4 runs (99 to 102 atoms): 897 to 2,045 s each on 16 vCPUs (AMD EPYC, Intel Xeon).", "r²SCAN+rVV10 force constants in VASP, 4 runs (99 to 102 atoms): 609 to 1,756 s each on 16 vCPUs (AMD EPYC, Intel Xeon).", "r²SCAN+rVV10 elastic constants in VASP, 6 runs (99 to 102 atoms): 1,024 to 3,568 s each on 16 vCPUs (AMD EPYC, Intel Xeon).", "HSE06 levels in VASP, 4 runs (99 to 102 atoms): 161 to 461 s each on 16 vCPUs (AMD EPYC, Intel Xeon).", "r²SCAN optical spectrum in VASP, 4 runs (99 to 102 atoms): 556 to 1,023 s each on 16 vCPUs (AMD EPYC, Intel Xeon)."]}